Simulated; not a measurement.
{"material": "amorphous SiO₂/largely crystalline HfO₂ with an oxide layer of 75% Sr and 25% Ti", "family": "dipole layers between amorphous silica and largely crystalline hafnia", "design": {"dopant": "Ti", "codopant": "Sr", "share": 75}, "added_cations_1e14_per_cm2": {"Sr": 5.44, "Ti": 1.81}, "method": "Learned potentials made this structure. NEP89 quenched the two films, and PET-MAD relaxed them, and then, with every mass set to 25 u, melted the middle of the stack at 5000 K, held it at 3200 K for 4.5 ps, cooled it to 1400 K in 9 ps and then to 100 K, and relaxed it. r²SCAN at 500 eV (PAW, Γ point, dipole correction) then relaxed it for up to 12 steps, towards 0.12 eV/Å. Atoms tagged 0 stayed where the potentials put them, and those tagged 2 moved as one body. The undoped stacks' and crystalline oxides' values were calculated beforehand in the DFT code, with the same PAW files. A threshold shift is the vacuum step of a blank, which is the same stack with a layer of HfO₂, less this stack's.", "check_against_measurements": "This method missed its check: for six elements, differences between mean shifts were 0.32 V off, where 0.25 was allowed and predicting no change gives 0.44. That supports a large change's direction, and not its size. The other quantities are unchecked. Measured with Sr alone, in other stacks: the most negative of five caps of unknown dose (Kirsch et al., Applied Physics Letters, 2008), whose shifts were 0.25 to 0.6 V in size (Sivasubramani et al., VLSI Symposium 2007). Measured with Ti alone, in other stacks: about +0.25 V for 1 nm of its oxide (Maeng et al., Applied Physics Letters 96, 082905, 2010).", "limits": "There is no silicon channel, gate metal or fixed charge, and the layer was put at the interface by hand. The potentials have no explicit long-range electrostatics. PET-MAD's energies favour large dipoles more than r²SCAN's do, so it probably exaggerates differences between layers. The slab's free faces can set its gap. The melt's height is fixed by an assumed volume for each oxide, which the added thickness mostly repeats.", "note": "This is one small glass. Its step scatters from glass to glass by 0.6 to 1.2 V, depending on the layer, so only the mean of many is a prediction. A state's shares are as the DFT code divides it among the atoms, and another division would give other shares.", "zero_of_the_shifts": "The blank only adds HfO₂ to HfO₂, which should shift nothing, yet its vacuum step lies 0.26 ± 0.05 V from that of the stack with no layer, for an unknown cause. So the zero of these shifts is unsure by about that much, and those from the blank were mostly more negative than the measured ones.", "threshold_shift_of_all_cells_V": {"mean": -0.927, "standard_error": 0.08, "cells": 128, "mean_from_the_stack_with_no_layer": -0.662}, "r2SCAN": {"vacuum_step_hafnia_less_silica_eV": -0.372, "slab_gap_eV": 3.223, "highest_filled_state_shares": {"O": 0.95, "Si": 0.01, "Hf": 0.03, "Sr": 0.01, "Ti": 0.0}, "lowest_empty_state_shares": {"O": 0.2, "Si": 0.01, "Hf": 0.03, "Sr": 0.0, "Ti": 0.76}, "threshold_shift_V": -0.644, "largest_force_left_eV_per_angstrom": 0.064, "dopants": {"Sr": {"effective_coordination_number": 5.59, "oxygen_bond_angstrom": 2.559, "share_of_its_oxygens_on_Si": 0.57, "share_of_its_oxygens_on_Hf": 0.57}, "Ti": {"effective_coordination_number": 4.17, "oxygen_bond_angstrom": 1.856, "share_of_its_oxygens_on_Si": 0.22, "share_of_its_oxygens_on_Hf": 0.56}}, "Si_O_Si_bridges": 41, "oxygens_on_one_Si": 14, "O_O_bonds": 0}, "structure_from_the_learned_potentials": {"cell_angstrom": [10.5, 10.5, 29.0], "elements": "O Si O O O Si Si Si Si O O Si O O O O Si O O O O O O Si O Si O O O O O Si O O O O Si O O Si O O Si O Si Si O O O Si Si Si Si O Si Si O Si O O O Si Si O O O O O O O O O O Hf O O O Hf Hf Hf O O O Hf O O O O Hf Hf Hf Hf O Hf Hf O O O O O Hf Hf O O O Hf Hf Hf O O O O O O O Hf O O O O O O O Hf O O Hf Hf Hf O O Hf O O O O Hf O O O O O O Hf O O Sr Sr Ti O O Sr Sr O Sr Ti Sr O O O O O", "tags": "100111011111110000011000110101110111101010111000010100011101000001110001222211122121211111112122112221212221222211121112211212122111221122112212111111111111111111", "positions_angstrom": [[4.8, 9.762, 12.181], [4.524, 10.298, 5.73], [1.972, 4.996, 6.276], [3.339, 0.192, 9.622], [4.392, 4.87, 10.723], [3.611, 1.44, 10.635], [3.104, 3.962, 6.846], [8.906, 8.8, 15.132], [5.537, 8.854, 11.078], [0.968, 7.754, 10.51], [7.551, 9.019, 14.299], [4.088, 10.322, 16.0], [2.26, 9.322, 13.287], [7.332, 3.325, 10.513], [4.598, 0.019, 7.368], [3.506, 0.895, 5.067], [0.924, 6.164, 6.741], [7.426, 4.479, 6.123], [9.435, 8.549, 8.44], [9.749, 7.565, 14.496], [5.2, 1.772, 10.732], [1.912, 10.171, 6.672], [0.801, 6.593, 8.31], [9.848, 1.529, 6.074], [9.695, 10.245, 15.21], [4.522, 7.139, 16.119], [3.828, 8.836, 5.506], [7.465, 1.046, 11.874], [4.62, 3.964, 6.179], [0.286, 5.911, 12.555], [4.975, 7.365, 11.236], [10.369, 7.494, 9.273], [3.237, 8.404, 8.025], [6.154, 2.933, 12.968], [6.28, 5.613, 12.542], [1.774, 5.145, 10.497], [3.483, 10.271, 13.038], [7.57, 10.186, 7.323], [4.352, 8.73, 15.636], [2.565, 8.672, 6.55], [0.211, 9.552, 18.361], [9.697, 3.078, 6.481], [6.514, 2.34, 11.514], [7.139, 9.016, 11.248], [5.592, 5.88, 11.138], [2.15, 1.126, 5.95], [9.974, 0.565, 7.388], [9.91, 5.659, 6.357], [6.497, 2.114, 6.71], [3.078, 4.367, 9.908], [7.138, 0.727, 6.14], [8.244, 10.266, 11.196], [8.919, 4.444, 6.829], [8.658, 4.427, 8.448], [4.135, 9.626, 8.653], [7.306, 4.465, 9.36], [5.386, 9.161, 9.503], [0.651, 6.184, 11.025], [6.092, 4.233, 8.325], [5.333, 0.691, 16.579], [2.488, 2.455, 6.846], [8.942, 10.105, 8.206], [6.124, 3.7, 6.782], [1.508, 7.546, 6.067], [8.492, 1.073, 5.295], [6.844, 5.859, 10.069], [8.582, 0.201, 9.658], [9.651, 6.317, 10.223], [3.309, 4.565, 8.312], [6.03, 0.002, 5.194], [0.724, 1.404, 5.217], [2.844, 2.786, 10.17], [3.691, 2.681, 22.115], [5.442, 3.798, 22.396], [0.195, 5.208, 21.914], [5.435, 5.169, 23.865], [2.284, 6.22, 19.234], [7.1, 0.271, 19.78], [7.036, 5.146, 19.809], [7.194, 1.215, 23.506], [7.192, 10.458, 21.924], [8.68, 8.269, 16.662], [1.94, 10.418, 23.878], [5.723, 2.487, 17.613], [7.189, 7.932, 22.107], [5.475, 3.892, 20.326], [0.01, 6.977, 18.639], [3.893, 8.727, 18.533], [1.924, 7.979, 18.152], [3.645, 10.447, 19.777], [0.445, 5.281, 19.729], [0.751, 0.132, 16.502], [3.68, 5.209, 21.915], [6.243, 4.561, 14.3], [8.945, 3.796, 22.399], [8.938, 5.171, 23.866], [2.133, 1.222, 19.734], [4.067, 3.679, 18.034], [8.947, 10.419, 23.876], [5.442, 10.419, 23.879], [5.439, 9.049, 22.406], [3.735, 4.827, 19.67], [3.688, 10.457, 21.922], [1.918, 9.186, 20.217], [0.194, 2.682, 22.117], [3.685, 6.46, 23.5], [1.942, 3.799, 22.403], [0.361, 0.371, 19.854], [0.193, 10.459, 21.918], [0.188, 7.933, 22.11], [5.445, 2.362, 23.926], [1.934, 7.612, 23.93], [7.834, 6.776, 19.066], [5.258, 1.184, 19.344], [8.962, 4.225, 20.244], [3.693, 1.212, 23.506], [9.032, 1.446, 20.142], [2.849, 0.166, 16.988], [7.301, 3.993, 18.157], [1.944, 2.361, 23.933], [5.44, 7.609, 23.928], [10.026, 3.024, 13.071], [7.508, 1.482, 18.087], [7.187, 6.462, 23.495], [8.19, 4.986, 14.408], [7.184, 5.208, 21.91], [9.017, 2.744, 18.642], [8.94, 9.05, 22.402], [0.194, 1.21, 23.506], [0.478, 4.81, 15.216], [5.73, 7.189, 17.196], [8.958, 8.361, 18.609], [7.196, 2.683, 22.112], [8.935, 7.612, 23.927], [5.487, 9.321, 20.371], [1.934, 3.983, 20.278], [1.938, 9.05, 22.403], [3.687, 7.932, 22.116], [5.255, 6.355, 19.695], [7.048, 9.266, 18.476], [1.938, 5.17, 23.877], [8.943, 2.362, 23.933], [1.28, 8.623, 16.371], [0.188, 6.464, 23.5], [9.483, 9.734, 11.983], [3.058, 6.746, 16.712], [1.642, 7.283, 14.482], [8.356, 7.33, 12.584], [5.613, 7.99, 18.831], [10.403, 4.26, 18.109], [0.04, 1.558, 17.929], [0.471, 0.792, 13.14], [6.726, 0.805, 14.497], [1.261, 1.541, 15.287], [1.797, 3.329, 16.736], [9.984, 4.568, 13.761], [9.081, 5.833, 16.582], [6.086, 3.171, 15.738], [8.913, 9.41, 20.316], [4.998, 6.042, 14.995], [2.978, 1.052, 12.092], [4.087, 0.418, 14.421]]}, "structure_after_r2SCAN": {"cell_angstrom": [10.5, 10.5, 29.0], "elements": "O Si O O O Si Si Si Si O O Si O O O O Si O O O O O O Si O Si O O O O O Si O O O O Si O O Si O O Si O Si Si O O O Si Si Si Si O Si Si O Si O O O Si Si O O O O O O O O O O Hf O O O Hf Hf Hf O O O Hf O O O O Hf Hf Hf Hf O Hf Hf O O O O O Hf Hf O O O Hf Hf Hf O O O O O O O Hf O O O O O O O Hf O O Hf Hf Hf O O Hf O O O O Hf O O O O O O Hf O O Sr Sr Ti O O Sr Sr O Sr Ti Sr O O O O O", "tags": "100111011111110000011000110101110111101010111000010100011101000001110001222211122121211111112122112221212221222211121112211212122111221122112212111111111111111111", "positions_angstrom": [[4.981, 9.751, 12.137], [4.524, 10.298, 5.73], [1.972, 4.996, 6.276], [3.391, 0.197, 9.657], [4.477, 4.862, 10.737], [3.719, 1.429, 10.687], [3.104, 3.962, 6.846], [9.334, 8.7, 15.228], [5.662, 8.804, 11.044], [1.008, 7.757, 10.496], [7.925, 8.952, 14.483], [4.586, 10.221, 16.033], [2.553, 9.309, 13.408], [7.394, 3.296, 10.507], [4.598, 0.019, 7.368], [3.506, 0.895, 5.067], [0.924, 6.164, 6.741], [7.426, 4.479, 6.123], [9.435, 8.549, 8.44], [10.172, 7.593, 14.399], [5.307, 1.756, 10.727], [1.912, 10.171, 6.672], [0.801, 6.593, 8.31], [9.848, 1.529, 6.074], [10.1, 10.154, 15.365], [4.993, 7.046, 16.169], [3.828, 8.836, 5.506], [7.564, 0.994, 11.872], [4.62, 3.964, 6.179], [0.439, 5.818, 12.533], [5.111, 7.327, 11.318], [10.38, 7.493, 9.285], [3.237, 8.404, 8.025], [6.326, 2.863, 13.004], [6.448, 5.506, 12.545], [1.865, 5.16, 10.463], [3.764, 10.268, 13.114], [7.57, 10.186, 7.323], [4.844, 8.629, 15.676], [2.565, 8.672, 6.55], [0.769, 9.4, 18.424], [9.697, 3.078, 6.481], [6.619, 2.291, 11.53], [7.275, 8.955, 11.181], [5.706, 5.836, 11.184], [2.15, 1.126, 5.95], [9.974, 0.565, 7.388], [9.91, 5.659, 6.357], [6.497, 2.114, 6.71], [3.164, 4.356, 9.918], [7.138, 0.727, 6.14], [8.352, 10.233, 11.187], [8.919, 4.444, 6.829], [8.658, 4.427, 8.448], [4.135, 9.626, 8.653], [7.317, 4.44, 9.361], [5.39, 9.093, 9.479], [0.731, 6.173, 11.01], [6.092, 4.233, 8.325], [5.842, 0.596, 16.596], [2.488, 2.455, 6.846], [8.942, 10.105, 8.206], [6.124, 3.7, 6.782], [1.508, 7.546, 6.067], [8.492, 1.073, 5.295], [6.898, 5.844, 10.056], [8.646, 0.212, 9.657], [9.708, 6.303, 10.25], [3.309, 4.565, 8.312], [6.03, 0.002, 5.194], [0.724, 1.404, 5.217], [2.945, 2.774, 10.217], [4.307, 2.499, 22.188], [6.057, 3.615, 22.47], [0.81, 5.026, 21.988], [6.05, 4.986, 23.939], [2.886, 6.044, 19.275], [7.695, 0.089, 19.852], [7.634, 4.981, 19.893], [7.81, 1.032, 23.579], [7.808, 10.276, 21.997], [9.24, 8.024, 16.714], [2.556, 10.236, 23.951], [6.293, 2.348, 17.692], [7.805, 7.75, 22.18], [6.084, 3.72, 20.382], [0.605, 6.825, 18.77], [4.474, 8.583, 18.592], [2.469, 7.827, 18.229], [4.243, 10.278, 19.864], [1.052, 5.102, 19.799], [1.266, -0.005, 16.555], [4.296, 5.026, 21.988], [6.581, 4.459, 14.326], [9.561, 3.614, 22.473], [9.554, 4.989, 23.94], [2.724, 1.038, 19.851], [4.643, 3.527, 18.092], [9.563, 10.237, 23.949], [6.058, 10.237, 23.953], [6.055, 8.867, 22.48], [4.33, 4.661, 19.741], [4.304, 10.275, 21.996], [2.508, 9.004, 20.268], [0.81, 2.499, 22.19], [4.301, 6.277, 23.573], [2.558, 3.617, 22.476], [0.956, 0.19, 19.939], [0.809, 10.277, 21.992], [0.804, 7.751, 22.183], [6.061, 2.179, 23.999], [2.55, 7.43, 24.003], [8.414, 6.583, 19.068], [5.842, 1.005, 19.392], [9.564, 4.046, 20.316], [4.309, 1.03, 23.579], [9.624, 1.265, 20.224], [3.356, 0.042, 17.033], [7.899, 3.849, 18.213], [2.56, 2.179, 24.006], [6.055, 7.427, 24.001], [10.163, 2.878, 13.21], [8.081, 1.331, 18.172], [7.802, 6.28, 23.569], [8.497, 4.996, 14.406], [7.8, 5.025, 21.984], [9.608, 2.566, 18.733], [9.556, 8.867, 22.476], [0.81, 1.028, 23.58], [0.796, 4.699, 15.22], [6.234, 7.048, 17.215], [9.549, 8.185, 18.665], [7.812, 2.5, 22.186], [9.551, 7.429, 24.0], [6.091, 9.142, 20.433], [2.543, 3.818, 20.348], [2.553, 8.867, 22.476], [4.303, 7.75, 22.189], [5.863, 6.191, 19.746], [7.64, 9.1, 18.53], [2.554, 4.987, 23.95], [9.559, 2.18, 24.006], [1.784, 8.484, 16.436], [0.803, 6.281, 23.573], [9.595, 9.735, 11.988], [3.546, 6.631, 16.769], [2.016, 7.185, 14.525], [8.539, 7.322, 12.703], [6.193, 7.83, 18.874], [10.971, 4.111, 18.172], [0.632, 1.406, 18.006], [0.704, 0.658, 13.233], [7.216, 0.775, 14.544], [1.721, 1.404, 15.307], [2.297, 3.218, 16.727], [10.258, 4.477, 13.793], [9.392, 5.576, 16.723], [6.631, 3.087, 15.794], [9.504, 9.215, 20.384], [5.388, 5.933, 15.029], [3.186, 1.047, 12.186], [4.516, 0.33, 14.458]]}, "run_times": ["melt and quench of 2 cells with the learned potential PET-MAD, 64 runs (162 atoms): 2,042 to 5,028 s each on 4 vCPUs (AMD EPYC, Intel Xeon).", "r²SCAN relaxation, 128 runs (162 atoms): 118 to 1,230 s each on 16 vCPUs (AMD EPYC, Intel Xeon).", "HSE06 single point, 4 runs (162 atoms): 370 to 527 s each on 16 vCPUs (AMD EPYC)."]}